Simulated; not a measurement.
{"formula": "HfZr6Al", "space_group": "P4/mmm", "property": "orbital make-up of the electronic states", "method": {"name": "r²SCAN, with Löwdin's projections of the states", "program": "our DFT code", "known_error": "In our tests on 61 crystals, our DFT code and VASP agreed within 0.05 eV on a centre and 1 point on a share nine times in ten, but another choice of orbitals often changes a share by 10 to 60% of itself, and typically moves a centre by 0.1 eV, or by 0.3 for an early metal's d and 0.7 for a metal's p."}, "notes": ["Our DFT code projects the states on free atoms' orbitals, made orthogonal by Löwdin's method, and our own script averages over energy, so counts and shares are approximate.", "A shell's centre is the mean energy of the middle 80% of its filled states, over all its element's atoms, and its marks are the means around their 10% and 90% points. Its count includes its share of the bonds, so a formally empty shell has one too.", "Energies are from the Fermi level, and states are counted down to −17 eV. A shell may have gaps between its marks, so its centre is a mean and needn't be a level. Weight in a distant band can pull a mark far out, and the centre too.", "Densities of states are of both spins, and are converged to about 5%, except beside narrow peaks and in dips. Those at the Fermi level are averaged over about 0.1 eV, so beside a steep edge they take in its tail.", "The rest of the states lies in shells that aren't named, such as most elements' outer s, or in no orbital, as between the atoms. Most metals' empty p shells aren't projected on, so their neighbours' counts and shares take in part of that weight.", "These states are calculated without spin–orbit coupling, which would split Hf 5d."], "structure": {"cell": {"a": 6.435, "c": 4.271}, "sites": [["Hf", "1a", 0, 0, 0], ["Zr", "2f", 0, 0.5, 0], ["Zr", "4k", 0.2559, 0.2559, 0.5], ["Al", "1c", 0.5, 0.5, 0]], "relaxed_in": "r²SCAN", "starting_structure": "a calculated one from the Alexandria database"}, "values": {"filled_shells": {"Hf 5d": {"electrons_per_atom": 2.9, "centre_eV": -1.36, "lower_mark_eV": -2.7, "upper_mark_eV": -0.3}, "Zr 4d": {"electrons_per_atom": 3.1, "centre_eV": -1.41, "lower_mark_eV": -3.0, "upper_mark_eV": -0.3}, "Al 3p": {"electrons_per_atom": 2.5, "centre_eV": -2.11, "lower_mark_eV": -3.7, "upper_mark_eV": -0.5}}, "states_at_the_fermi_level_per_eV_per_atom": 1.18, "mean_states_per_eV_per_atom_in_ranges_from_the_fermi_level": {"−1.5 to 0 eV": 1.16, "−0.3 to 0 eV": 1.17, "0 to 0.3 eV": 1.06, "0 to 1.5 eV": 1.02}, "shares_at_the_fermi_level_percent": {"Zr 4d": 72, "Hf 5d": 12, "Al 3p": 5, "the rest": 11}, "states_at_the_fermi_level_per_eV_per_atom_of_its_element": {"Hf 5d": 1.11, "Zr 4d": 1.13, "Al 3p": 0.43}}, "ground_state": {"method": "r²SCAN", "program": "our DFT code", "energy_above_hull_meV_per_atom": 65, "magnetic_order": "none"}, "notes_on_the_results": {"notes": ["Within 1.5 eV of the Fermi level the density of states, per eV and atom and averaged over about 0.1 eV, is highest (1.37) at the upper end of that range. Within 1.5 eV of the Fermi level it is lowest (0.66) at +1.25 eV."]}, "run_times": {"this_property": ["Our DFT code, r²SCAN single point with density of states (8 atoms, 288 k-points, 1,500-point k-mesh for the density of states): 42 s on 4 vCPUs (AMD EPYC)."]}}